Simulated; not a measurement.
{"formula": "BaS2O7", "space_group": "P-1", "property": "self-trapping of a carrier as a small polaron", "of": {"carrier": "electron"}, "method": {"name": "r²SCAN supercell at one k-point, searched from several distortions in PBEsol, with the carrier's self-interaction avoided by taking its energy from an orbital of the distorted, neutral cell and its forces from a run with a twentieth of it, and corrected for the cell's size", "program": "VASP 6.6.1, with our DFT code for the permittivities, and pydefect 0.10.1 for the correction", "known_error": "In 34 cases in oxides and halides, of which only three were free holes, it agreed with measurement on whether a carrier traps itself."}, "notes": ["The remaining notes are on the crystal's structure and ground state.", "The gap in r²SCAN is typically 20 to 30% too narrow, by our tests."], "caution": "The crystal's structure or ground state is in some doubt; see the notes after the results.", "values": {"trapping_energy_eV": null}, "structure": {"cell": {"a": 5.202, "b": 8.038, "c": 10.257, "alpha": 99.65, "beta": 103.44, "gamma": 108.95}, "sites": [["Ba", "1a", 0, 0, 0], ["Ba", "1h", 0.5, 0.5, 0.5], ["S", "2i", -0.007, 0.6942, 0.2783], ["S", "2i", 0.1703, 0.6917, 0.7803], ["O", "2i", 0.0018, 0.8039, 0.18], ["O", "2i", 0.195, 0.2939, 0.6408], ["O", "2i", -0.1075, 0.7036, 0.7744], ["O", "2i", 0.1736, 0.5161, 0.8345], ["O", "2i", 0.2658, 0.6976, 0.3536], ["O", "2i", 0.2116, 0.6646, 0.6448], ["O", "2i", 0.3993, 0.8399, 0.8903]], "relaxed_in": "r²SCAN", "starting_structure": "a guess, made by putting other elements into another crystal's structure, and relaxing or resizing it with learned potentials"}, "ground_state": {"method": "r²SCAN", "program": "our DFT code", "energy_above_hull_meV_per_atom": 14, "magnetic_order": "none"}, "notes_on_the_results": {"notes": ["The supercell has 60 atoms, and its images lie 10.8 Å apart. In that cell, at one mean-value k-point, away from Γ, VASP relaxed three starting distortions with PBEsol, and then with r²SCAN the three lowest that stayed localised. In r²SCAN, at that k-point, the undistorted cell's lowest empty orbital is 47% on O, 34% on S and 19% on Ba, counting only what lies within spheres about the atoms, which would miss much of it if it is s-like. The electron's level is the energy of the lowest empty orbital of the distorted, neutral cell.", "Self-trapping energy: not settled, since from one starting structure its level reached the other band edge, which a semilocal gap puts too near, and the method can't follow it there. Another starting structure left the electron on and around one S (one with 4 O neighbours), where it gains 3.21 eV over a free one at the conduction-band bottom, so by this method the trapping energy is at least that.", "In that state its level lies 6.48 eV below the conduction-band bottom. These numbers, and the structure below, are only for information and may be wrong.", "27% of its orbital is on one S, with 64% in all on four O nearby. The S's 4 bonds to O, of 1.44 to 1.60 Å, lengthen by between 0.03 and 0.73 Å. At one O, the angle between its two bonds closes from 120° to 106°. Another bond of 1.70 Å, between one O and one S, shortens by 0.17 Å.", "These energies already include pydefect's correction for the cell's small size, mostly for the ions' polarisation beyond it. It lowers the electron's energy by 0.54 eV and deepens its level by 1.10 eV, but those parts depend on the supercell. The correction uses a high-frequency permittivity of 2.1 to 2.2 by axis, and a static permittivity of 4.4 to 7.7 by axis.", "The remaining notes are on the crystal's structure and ground state.", "The crystal's relaxation moved far from the starting structure."]}, "run_times": {"this_property": ["Our DFT code, r²SCAN single point (20 atoms, 30 k-points): 9 s on 4 vCPUs (AMD EPYC).", "Our DFT code, r²SCAN DFPT Γ-point phonons, permittivity and Born charges with their ground state (20 atoms, 30 k-points, further k-points of its own for the field's response): 65 s on 16 vCPUs (AMD EPYC).", "pydefect, finite-size charge corrections, 6 runs: 2 to 4 s each on 4 vCPUs, summing to 17 s."]}}